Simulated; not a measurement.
{"formula": "La2SbTe", "space_group": "Pmmn", "property": "Bader charges", "method": {"name": "r²SCAN+rVV10, with Bader's analysis of the density", "program": "our DFT code", "known_error": "In our tests on over 100 crystals, our DFT code's and VASP's mean charges of an element differed by 0.01 e in the median, and by about 0.3 e at most, in perchlorates, where our DFT code's match a calculation with all the electrons."}, "notes": ["A Bader charge is not an oxidation state: in a salt it's usually smaller, and in an alloy it also counts how the atoms share the space.", "Our own script averages the atoms' charges, and gives any maximum of the density on a bond between two like atoms of a non-metal or metalloid to those atoms.", "Electrons between the atoms, as in an electride, count as an atom's unless the density has a maximum there.", "The values leave out spin–orbit coupling."], "structure": {"origin_choice": 2, "cell": {"a": 4.595, "b": 6.493, "c": 9.192}, "sites": [["La", "2a", 0.25, 0.25, 0.1184], ["La", "2a", 0.25, 0.25, 0.6318], ["Sb", "2b", 0.25, 0.75, 0.1269], ["Te", "2b", 0.25, 0.75, 0.624]], "relaxed_in": "r²SCAN+rVV10", "starting_structure": "a calculated one from the Alexandria database"}, "values": {"mean_charges_e": {"La": 1.55, "Sb": -1.7, "Te": -1.4}, "mean_basin_volumes_Å3": {"La": 24.6, "Sb": 44.3, "Te": 43.6}}, "ground_state": {"method": "r²SCAN+rVV10", "program": "our DFT code", "energy_above_hull_meV_per_atom": 0, "magnetic_order": "none"}, "run_times": {"this_property": ["Our DFT code, r²SCAN+rVV10 single point with Bader charges (8 atoms, 320 k-points): 8 s on 16 vCPUs (AMD EPYC)."]}}